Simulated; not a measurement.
{"step": "SiCl2CH3* → SiClCH3* + Cl*", "face": "CoSi₂(110)", "about": "Part of a network of reactions for the thermal atomic layer deposition of CoSi2 on itself. The slab was cut from the crystal at rev-vdW-DF2's lattice (a = 5.349 Å), and is 7.6 Å thick, with its lowest 60% of atoms held and Co and Si outermost. In rev-vdW-DF2 its surface energy is 16% above that of the lowest face that was tried, (111), at chemical potentials midway between those of the film's equilibria with its two neighbouring solids. In rev-vdW-DF2's tests of this slab with Cl, CO and an adatom, a finer k-mesh than the energies' moved an energy of adsorption by up to 0.03 eV (1.8%), a wider cell (where the site was the same) by 0.02 eV (1.3%), and more held layers by 0.03 eV (1.8%), where the percentages are of those energies' mean size.", "method": "Plane-wave PAW DFT in our DFT code. rev-vdW-DF2 made the structures and vibrations, from starts that learned potentials proposed, and r²SCAN+rVV10, optB88-vdW and RPBE are single points on those structures. optB88-vdW is close kin to rev-vdW-DF2, so their agreement shows little, and RPBE has no dispersion, so it binds large fragments too weakly. A star marks what is adsorbed. Each fragment is alone in its cell on a clean face, where a film that grows is crowded and rough. Energies are electronic, with no zero-point energy unless they say so. The slab is Co30Si60, with its lowest 54 atoms held, in a cell of 1.21 nm² by 25 Å, with a dipole correction. Its k-mesh is 2×2 shifted for structures and 3×3 shifted for energies, which are extrapolated from a Gaussian smearing of 0.2 eV. Each energy had a search for lower electronic states. rev-vdW-DF2's also tested for a magnet, and the other methods have spin only where it found one. Wavenumbers are with the slab held still, so by the reduced mass the stretch of a bond to one of its atoms is too low, by up to about half where that atom is much the lighter. Reactants and products are each at their lowest found, and apart, from runs that aren't among those timed here. Atoms count as bonded within 1.22 times the sum of their covalent radii plus 0.1 Å, and hollows of different stacking aren't told apart.", "search": "The learned potential PET-MAD began 18 scans and 40 guesses with the bonds half made, and refined the lowest, which it also tried at 24 other places. Another learned potential climbed from 32 copies of the lowest tops. DFT tried 3 of the lowest paths, and a lower one may exist. Moves between sites and conformers are taken to be faster than the step. One calculator jumped between all these structures, which is the likely cause of any warning on its trajectory's energy.", "known_errors": ["Against 15 barriers of small molecules on Ru, Rh, Ir and NiAl, derived from measurements (three are those of functionals that match molecular beams, one of them RPBE), the mean absolute error was 0.41 eV (46% of the mean size) in rev-vdW-DF2, 0.50 (55%) in r²SCAN+rVV10, 0.35 (39%) in optB88-vdW and 0.16 (18%) in RPBE. On average rev-vdW-DF2 put the 7 from the gas 0.56 eV (77%) too low, the 5 splittings on the surface 0.29 eV (31%) too low and the 3 recombinations 0.28 eV (22%) too high. In rev-vdW-DF2, 29 differences between them of over 0.2 eV (0.87 on average) were 58% off, and 86% had the right sign. So rev-vdW-DF2 missed our pass mark (0.2 eV and 25%, with differences under 50% off and 85% right in sign). RPBE met it. Trends between faces are barely tested. No measured case had a halogen, a precursor or a large ligand, or was on Mo or a silicide.", "A random 162 steps were searched again on PET-MAD alone, about three times as hard and from another seed. In rev-vdW-DF2 its top was over 0.1 eV lower (about 14% of a typical barrier) in 24, and that much higher in 11. Only 10 of the lower ones were converged saddles that lead to the products, and those were at most 0.5 eV lower.", "As a test of the program alone, VASP made r²SCAN+rVV10 single points on the same structures for 1099 steps of smaller fragments without spin. Its barriers differed from our DFT code's by a mean 0.004 eV (0.6% of their mean size), and by at most 0.03."], "outcome": "The top is a saddle that was converged on DFT's forces, with a negative curvature along its mode. DFT relaxations from its two sides gave the structures before and after it. Those could stop at 0.05 eV/Å, so either may be a shelf and no true minimum. The Si–Cl distance is already 2.93 Å in the minimum before this saddle, which is past what counts as a bond. DFT also followed that first stretch, and its top lies 0.01 eV lower in rev-vdW-DF2, though that is no converged saddle.", "top_above_the_reactants_eV": {"rev-vdW-DF2": 0.2, "r²SCAN+rVV10": 0.18, "optB88-vdW": 0.21, "RPBE": 0.23, "range": "0.05 eV, 24% of their mean size (0.03 eV without RPBE)"}, "reaction_energy_eV": {"rev-vdW-DF2": 0.01, "r²SCAN+rVV10": -0.07, "optB88-vdW": 0.02, "RPBE": 0.03, "range": "0.10 eV, of values near zero (0.09 eV without RPBE)", "signs": "too near zero to tell"}, "rates": {"about": "By transition-state theory, at kT/h over the highest in free energy of the top and the two sides, with no tunnelling, diffusion or count of equivalent paths. Where two fragments meet, a constant is per site, and is to be multiplied by both coverages. The adsorbate's atoms vibrate harmonically on a rigid slab, with imaginary modes and those under 50 cm⁻¹ raised to that, which understates the entropy of what is loosely bound.", "°C": [200, 300, 400], "forward": {"rev-vdW-DF2_zero_point_change_to_the_top_eV": -0.01, "rev-vdW-DF2_prefactor_over_the_top_at_300_°C_per_s": "1.2e+12", "log10_rate_constant_per_s": {"rev-vdW-DF2": [10.0, 10.4, 10.7], "r²SCAN+rVV10": [10.2, 10.5, 10.8], "optB88-vdW": [9.9, 10.3, 10.6], "RPBE": [9.7, 10.1, 10.4], "range": [0.5, 0.4, 0.4], "range_without_RPBE": [0.3, 0.2, 0.2]}}, "backward": {"rev-vdW-DF2_zero_point_change_to_the_top_eV": 0.0, "rev-vdW-DF2_prefactor_over_the_top_at_300_°C_per_s": "1.5e+12", "log10_rate_constant_per_s": {"rev-vdW-DF2": [10.1, 10.5, 10.7], "r²SCAN+rVV10": [9.5, 9.9, 10.3], "optB88-vdW": [10.2, 10.5, 10.8], "RPBE": [10.1, 10.4, 10.7], "range": [0.7, 0.6, 0.5], "range_without_RPBE": [0.7, 0.6, 0.5]}}}, "in_rev-vdW-DF2": {"apart": {"SiCl2CH3*": "Si to 1 Co", "SiClCH3*": "Si to 1 Co and 1 Si", "Cl*": "Cl to 1 Co and 1 Si"}, "along_the_path": {"before": {"eV_against_the_top_on_the_structures_mesh": 0.0, "parting_Si5–Cl7_Å": 2.93, "bonded": "Si to 1 Co; Cl to 1 Co and 1 Si"}, "top": {"eV_against_the_top_on_the_structures_mesh": 0.0, "parting_Si5–Cl7_Å": 3.11, "bonded": "Si to 1 Co; Cl to 1 Co and 1 Si"}, "after": {"eV_against_the_top_on_the_structures_mesh": -0.17, "parting_Si5–Cl7_Å": 3.67, "bonded": "Si to 1 Co and 1 Si; Cl to 1 Co and 1 Si"}}, "at_the_top": {"bonds_to_the_slab_Å": {"Si5–Co(s)": [2.14], "Cl7–Si(s)": [2.29], "Cl7–Co(s)": [2.39]}, "own_bonds_Å": {"C1–H2": 1.1, "C1–H3": 1.1, "C1–H4": 1.1, "C1–Si5": 1.87, "Si5–Cl6": 2.08}, "bader_charge_e": -0.28, "bader_charges_e": {"C1": -0.74, "H2": 0.04, "H3": 0.03, "H4": 0.04, "Si5": 1.72, "Cl6": -0.73, "Cl7": -0.63}, "work_function_eV": {"clean": 5.09, "with_it": 4.88}, "d_band_centre_of_the_bonded_atoms_when_clean_eV": -1.17, "largest_move_of_a_slab_atom_Å": 0.16, "wavenumbers_cm-1": "18i 34 83 96 115 131 161 189 197 231 294 503 689 717 790 1223 1384 1385 2932 3007 3033", "structure_Å": "C1 0.00 0.00 3.12; H2 -0.25 0.65 3.97; H3 0.76 0.48 2.49; H4 0.42 -0.94 3.52; Si5 -1.53 -0.41 2.13; Cl6 -2.92 -0.95 3.58; Cl7 -1.76 2.67 1.87; Co(s) -1.99 -0.60 0.05; Co(s) -3.29 3.02 0.06; Si(s) -1.48 1.56 -0.11"}}, "run_times": ["a search for a fragment's poses with the learned potential PET-MAD (97 atoms): 578 s on 16 vCPUs (AMD EPYC).", "a search for a step's saddles with the learned potential PET-MAD (97 atoms): 1,074 s on 16 vCPUs (AMD EPYC).", "rev-vdW-DF2 search for a saddle and its ends in our DFT code, with the learned potential PET-MAD choosing the steps, 3 runs (97 atoms): 253 to 564 s each on 16 vCPUs (AMD EPYC, Intel Xeon).", "rev-vdW-DF2 relaxation of a slab in our DFT code (90 atoms): 25 s on 16 vCPUs (AMD EPYC).", "rev-vdW-DF2 single point on a slab in our DFT code, with a search for lower electronic states, 3 runs (90 to 97 atoms): 59 to 470 s each on 16 vCPUs (AMD EPYC, Intel Xeon).", "r²SCAN+rVV10 single point on a slab in our DFT code, with a search for lower electronic states, 2 runs (90 to 97 atoms): 132 to 178 s each on 16 vCPUs (AMD EPYC).", "optB88-vdW single point on a slab in our DFT code, with a search for lower electronic states, 2 runs (90 to 97 atoms): 154 to 190 s each on 16 vCPUs (Intel Xeon).", "RPBE single point on a slab in our DFT code, with a search for lower electronic states, 2 runs (90 to 97 atoms): 38 to 59 s each on 16 vCPUs (AMD EPYC).", "searches for saddles and their ends with a learned potential, and not DFT (97 atoms): 14 s on one shared H100.", "rev-vdW-DF2 force constants of an adsorbate by finite differences in our DFT code, 2 runs (97 atoms): 195 to 452 s each on 16 vCPUs (AMD EPYC)."]}